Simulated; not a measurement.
{"formula": "CuC5O2N2H3Br", "space_group": "Pmc2_1", "property": "band gap", "method": {"name": "HSE06, without phonons or spin–orbit coupling", "program": "dft", "known_error": "In our tests on nine magnetic oxides of copper, HSE06's gap was always wider than the measured one, by 1.4 eV on average."}, "notes": ["Coordinates of k are in the reciprocal axes of the conventional cell.", "The remaining notes are on the crystal's structure and ground state.", "r²SCAN binds monovalent Cu in oxides too weakly against divalent Cu and the metal, by about 0.1 eV for each Cu atom in our test against measurement. So it makes Cu₂O unstable against CuO and Cu, though the real one is stable. r²SCAN binds monovalent Cu in halides too weakly against divalent Cu and the metal, by 0.3 to 0.5 eV for each Cu atom in our tests against measurement. So it makes the real CuCl, CuBr and CuI unstable, and halides with less Cu too stable.", "Without a U, r²SCAN+rVV10 can turn an insulating salt or complex with moments into a metal.", "r²SCAN+rVV10 can give a metal moments that are too large, or that the real one lacks, and can choose the wrong order."], "caution": "The crystal's structure or ground state is in some doubt; see the notes after the results.", "values": {"band_gap_eV": 1.6, "gap_type": "direct", "valence_top_at": "zone-boundary point k = (0.5, 0.5, 0)", "conduction_bottom_at": "zone-boundary point k = (0.5, 0.5, 0)", "least_direct_gap_eV": 1.6, "sizes_of_the_largest_moments_within_atomic_spheres_μB": {"Cu": 0.79}}, "structure": {"cell": {"a": 5.634, "b": 6.397, "c": 9.296}, "sites": [["Cu", "2a", 0, -0.0101, 0], ["C", "2b", 0.5, 0.0899, 0.0311], ["C", "2b", 0.5, 0.1224, 0.4627], ["C", "2b", 0.5, 0.4601, 0.1633], ["C", "4c", 0.2929, 0.3609, 0.1268], ["O", "4c", 0.2994, 0.2021, 0.4387], ["N", "4c", 0.2908, 0.1759, 0.0606], ["H", "2b", 0.5, 0.3911, 0.7184], ["H", "4c", 0.129, 0.4354, 0.1535], ["Br", "2a", 0, 0.1735, 0.7534]], "relaxed_in": "r²SCAN+rVV10", "starting_structure": "a measured one from the Crystallography Open Database"}, "ground_state": {"method": "r²SCAN+rVV10", "program": "dft", "energy_above_hull_meV_per_atom": 249, "band_gap_eV": 0.0, "magnetic_order": "ferromagnetic", "kind_of_order_is_decided_in_this_method": false}, "notes_on_the_results": {"notes": ["Both edges belong to the minority spin.", "The conduction bands are as low at the zone-boundary point k = (0.5, 0, 0), to within 0.01 eV.", "The structure was relaxed as a metal's, since r²SCAN+rVV10 leaves it no gap.", "The remaining notes are on the crystal's structure and ground state.", "Its cell's a ends 6% longer than in the measured structure from which it began, which is beyond the usual error.", "The magnetic order is undecided, since the lowest states are too close to rank with confidence.", "The ground state's Fermi level lies about 0.5 eV below a gap of about 1.0 eV, with 2 holes between them for every 28 atoms."]}, "run_times": {"this_property": ["HSE06 single point with band energies, 2 runs (28 atoms, 75 k-points, spin-polarised): 2.5 min (bands at 7 k-points) and 3.0 min (bands at 10 k-points) on 16 vCPUs (AMD EPYC)."]}}